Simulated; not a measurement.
{"formula": "CaZn11", "space_group": "I4_1/amd", "property": "orbital make-up of the electronic states", "method": {"name": "r²SCAN, with Löwdin's projections of the states", "program": "our DFT code", "known_error": "In our tests on 61 crystals, our DFT code and VASP agreed within 0.05 eV on a centre and 1 point on a share nine times in ten, but another choice of orbitals often changes a share by 10 to 60% of itself, and typically moves a centre by 0.1 eV, or by 0.3 for an early metal's d and 0.7 for a metal's p."}, "notes": ["Our DFT code projects the states on free atoms' orbitals, made orthogonal by Löwdin's method, and our own script averages over energy, so counts and shares are approximate.", "A shell's centre is the mean energy of the middle 80% of its filled states, over all its element's atoms, and its marks are the means around their 10% and 90% points. Its count includes its share of the bonds, so a formally empty shell has one too.", "In our tests against measurement (in arXiv:1505.05245 and arXiv:2007.11150), r²SCAN put the d states of Zn and Cd 1.6 to 3.2 eV too high.", "Energies are from the Fermi level, and states are counted down to −17 eV. A shell may have gaps between its marks, so its centre is a mean and needn't be a level. Weight in a distant band can pull a mark far out, and the centre too.", "Densities of states are of both spins, and are converged to about 5%, except beside narrow peaks and in dips. Those at the Fermi level are averaged over about 0.1 eV, so beside a steep edge they take in its tail.", "The empty d shell of Ca is projected on for the shares, and not for the counts.", "The d shell of Ca is wide enough to take in part of the neighbours' states, so its weight at the Fermi level can be too high."], "caution": "Some of these results are doubtful; see the notes after them.", "values": {"filled_shells": {"Zn 3d": {"electrons_per_atom": 10.0, "centre_eV": -7.9, "lower_mark_eV": -8.6, "upper_mark_eV": -7.3}}, "states_at_the_fermi_level_per_eV_per_atom": 0.17, "mean_states_per_eV_per_atom_in_ranges_from_the_fermi_level": {"−1.5 to 0 eV": 0.27, "−0.3 to 0 eV": 0.18, "0 to 0.3 eV": 0.17, "0 to 1.5 eV": 0.23}, "shares_at_the_fermi_level_percent": {"Ca 3d": 16, "Zn 3d": 2, "the rest": 82}, "states_at_the_fermi_level_per_eV_per_atom_of_its_element": {"Ca 3d": 0.32, "Zn 3d": 0.004}}, "structure": {"origin_choice": 2, "cell": {"a": 10.511, "c": 6.728}, "sites": [["Ca", "4a", 0, 0.75, 0.125], ["Zn", "4b", 0, 0.25, 0.375], ["Zn", "8d", 0, 0, 0.5], ["Zn", "32i", 0.1217, 0.0441, 0.1792]], "relaxed_in": "r²SCAN", "starting_structure": "a calculated one from the Materials Project"}, "ground_state": {"method": "r²SCAN", "program": "our DFT code", "energy_above_hull_meV_per_atom": 3, "magnetic_order": "none"}, "notes_on_the_results": {"notes": ["Within 1.5 eV of the Fermi level the density of states, per eV and atom and averaged over about 0.1 eV, is highest (0.38) at −1.30 eV. Within 1.5 eV of the Fermi level it is lowest (0.16) at +0.10 eV.", "The rest of the states lies in shells that aren't named, such as most elements' outer s, or in no orbital, as between the atoms. At the Fermi level it is so large that the named shells are a poor description. Most metals' empty p shells aren't projected on, so their neighbours' counts and shares take in part of that weight."]}, "run_times": {"this_property": ["Our DFT code, r²SCAN single point with density of states, 2 runs (24 atoms, 6×6×6 k-mesh, 12×12×12 k-mesh for the density of states): 54 to 62 s each on 16 vCPUs (AMD EPYC).", "Of these, the runs added for the analysis of the shells (methods run: r²SCAN) used 14 vCPU-minutes.", "Of these, the runs added for the analysis of the Fermi level (methods run: r²SCAN) used 17 vCPU-minutes.", "A calculation may also rest on runs that weren't added for it."]}}